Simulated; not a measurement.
{"formula": "ZnNiF5", "space_group": "C2/c", "property": "dielectric response", "method": {"name": "r²SCAN+U (U = 2.4 eV on Ni) finite displacements for the vibrations and the Born charges, by forces and Berry phases, and HSE06 perturbation theory for the electronic permittivity, at 0 K, in its magnetic order", "program": "dft", "known_error": "In our tests of this method on magnetic insulators in which HSE06 gave a value, most of them with a U, the electronic permittivity was typically 5% from the measured one (12 crystals, whose mean errors reached 10%), and the static one typically 7% (15, many measured at room temperature, whose mean errors reached 21%)."}, "notes": ["Perturbation theory here doesn't take r²SCAN with spin, so the electronic permittivity is HSE06's, on the same structure.", "The indices and the reflectance, at normal incidence, hold well below the gap and above the vibrations, and the polarisability is by Clausius and Mossotti's relation. A single permittivity is a mean over directions, and the single index and the reflectance follow from the mean electronic permittivity. The principal indices are listed lowest first, and the birefringence is their spread.", "Tensors have x along a and y in the plane of a and b, and a Born tensor is that of the atom at its site's listed position, with a row for each direction of the field. An element's sites are numbered in the structure's order.", "The listed frequencies are harmonic, at Γ and transverse, with each degenerate set given once. Stability away from Γ wasn't calculated.", "The remaining notes are on the crystal's structure and ground state.", "In our tests on five chlorides and bromides, the gap in r²SCAN with a U was up to 1.5 eV too narrow. We have tested no fluoride, whose gap may be several eV too narrow.", "r²SCAN+U can choose the wrong magnetic order, or give one to a crystal that really has none."], "caution": "Some of these results are doubtful; see the notes after them.", "values": {"static_permittivity": 7.42, "electronic_permittivity": 2.86, "ionic_permittivity": 4.57, "refractive_index": 1.69, "principal_refractive_indices": [1.576, 1.701, 1.788], "birefringence": 0.212, "reflectance_below_the_gap": 0.066, "electronic_polarisability_Å3_per_formula_unit": 7.43, "static_permittivity_tensor": [[6.76, 0, -2.05], [0, 6.28, 0], [-2.05, 0, 9.23]], "electronic_permittivity_tensor": [[3.04, 0, 0.3], [0, 2.89, 0], [0.3, 0, 2.64]], "born_charges_e": [{"site": "Zn", "mean": 2.58, "tensor": [[2.68, 0, 0.16], [0, 2.73, 0], [0.24, 0, 2.35]]}, {"site": "Ni", "mean": 2.6, "tensor": [[2.67, -0.27, 0.33], [0.1, 2.63, 0.36], [0.09, -0.04, 2.51]]}, {"site": "F1", "mean": -1.13, "tensor": [[-0.82, 0, 0.48], [0, -1.15, 0], [0.43, 0, -1.41]]}, {"site": "F2", "mean": -1.03, "tensor": [[-0.56, -0.3, 0.22], [-0.18, -1.68, 0.15], [0.25, 0.34, -0.86]]}, {"site": "F3", "mean": -1.0, "tensor": [[-1.7, -0.22, -0.7], [0.03, -0.42, 0.05], [-0.63, -0.08, -0.87]]}], "infrared_active_frequencies_cm-1": [77, 143, 150, 170, 177, 190, 224, 226, 250, 262, 286, 313, 323, 353, 361, 384, 438, 566, 571, 630, 644], "permittivity_that_each_adds": [1.68, 0.35, 0.0, 0.18, 0.01, 0.51, 0.01, 0.34, 0.15, 0.14, 0.0, 0.06, 0.27, 0.01, 0.07, 0.06, 0.16, 0.04, 0.21, 0.3, 0.03], "other_optical_frequencies_cm-1": [34, 64, 92, 110, 146, 173, 213, 227, 233, 259, 274, 300, 355, 418, 431, 468, 569, 581], "highest_polar_longitudinal_frequency_cm-1": 720}, "structure": {"cell": {"a": 8.379, "b": 5.846, "c": 7.504, "beta": 117.64}, "sites": [["Zn", "4e", 0, 0.4667, 0.25], ["Ni", "4a", 0, 0, 0], ["F", "4e", 0, 0.123, 0.25], ["F", "8f", 0.0352, 0.2993, 0.9596], ["F", "8f", 0.239, 0.0482, 0.64]], "relaxed_in": "r²SCAN+U (U = 2.4 eV on Ni)", "starting_structure": "a calculated one from the Materials Project"}, "ground_state": {"method": "r²SCAN+U", "program": "dft", "energy_above_hull_meV_per_atom": 31, "magnetic_order": "antiferromagnetic"}, "notes_on_the_results": {"notes": ["Of the 4.57 that the ions add to the mean permittivity, 1.68 comes from the vibration at 77 cm⁻¹ (kinetic energy 46% F, 34% Zn and 20% Ni) and 0.51 from that at 190 cm⁻¹ (57% F and 38% Zn). The polar vibrations' mean frequency, weighted by what each adds and taken over inverse squares, is 116 cm⁻¹.", "The lowest optical vibration's kinetic energy is 96% F, and the highest one's 71% F and 29% Ni.", "Where the gap without exact exchange is narrow or closed, as it is here, HSE06's electronic permittivity can be far off.", "The structure's symmetry forbids piezoelectricity.", "For comparison, the crystal was relaxed again and calculated wholly in PBEsol, with a U of 6.2 eV on Ni. Its volume there is 0.9% larger. Its gap on the k-mesh is then 0.99 eV. That gives a mean electronic permittivity of 4.67 and a static one of 9.35, with the lowest vibration at 37 cm⁻¹. That relaxation, and any run in PBEsol with phonons or Berry phases, count in this record's times, but not in its values."]}, "run_times": {"this_property": ["r²SCAN+U finite-difference Γ-point phonons with their ground state (28 atoms, 72 k-points, spin-polarised): 37 s on one H100 GPU.", "r²SCAN+U single point with Berry-phase polarisation (28 atoms, 175 k-points, spin-polarised): 51 s on 4 vCPUs (Intel Xeon 6975P-C).", "r²SCAN+U single point with Berry-phase polarisation, 2 runs (28 atoms, 175 k-points, spin-polarised): 7 s each on one H100 GPU.", "r²SCAN+U single point with Berry-phase polarisation, 19 runs (28 atoms, 175 k-points, spin-polarised): 65 s to 4.5 min each on 16 vCPUs, summing to 40 min.", "HSE06 single point (28 atoms, 30 k-points, spin-polarised): 16 min on 16 vCPUs (Intel Xeon).", "HSE06 DFPT permittivity and Born charges with their ground state (28 atoms, 30 k-points, further k-points of its own for the field's response, spin-polarised): 9.0 min on 32 vCPUs (Intel Xeon).", "PBEsol+U single point, 2 runs (28 atoms, 30 k-points, spin-polarised): 9 to 11 s each on 4 vCPUs (AMD EPYC).", "PBEsol+U single point, 2 runs (28 atoms, spin-polarised): 20 s (192 k-points) and 23 s (120 k-points) on 16 vCPUs.", "PBEsol+U search for the lowest filling of the orbitals (28 atoms, 8 k-points, spin-polarised, light settings): 34 s on 4 vCPUs (AMD EPYC).", "PBEsol+U relaxation, 2 runs (28 atoms, spin-polarised): 16 s (30 k-points, 6 steps) and 16 s (64 k-points, 2 steps) on 16 vCPUs (Intel Xeon).", "PBEsol+U single point with band energies, 2 runs (28 atoms, 120 k-points, spin-polarised): 20 s (bands at 21 k-points) and 50 s (bands at 129 k-points) on 16 vCPUs (Intel Xeon).", "PBEsol+U DFPT Γ-point phonons, permittivity and Born charges with their ground state (28 atoms, 72 k-points, further k-points of its own for the field's response, spin-polarised): 5.5 min on 16 vCPUs (Intel Xeon).", "Together these used 22 vCPU-hours and 51 s of an H100."]}}